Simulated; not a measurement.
{"series": "Capture at the (+5/+4) level of defects on a site of O in β-Ga₂O₃", "what_changes": "the atom that is put in", "about": "These values are gathered from the members' own records, and the series may have further members that aren't given here. A pair of members is compared in the methods that have both. The methods disagree on it if two put it in opposite orders, each by more than any stated margin, and it's otherwise too close to tell if one is within that margin. Signs are counted likewise. A percentage is null where the mean size is within the margin. Agreement between methods doesn't show that they're right.", "quantities": [{"quantity": "the level above the valence band, in eV", "methods_and_checks": ["DFT, in supercells of 120 to 224 sites, with the screened hybrid HSE06, r²SCAN with 1/ε∞ of exact exchange (DD-r²SCAN), the middle-range hybrid HISS and plain r²SCAN. Each has its own band edges and its own curves, along the line between the two charges' minima. A small v is a vacancy. HSE06's levels passed their lab check, missing 55 measured ones, mostly in Si, Ge and GaN, by 0.13 eV on average (10% of the gap), while HISS's and r²SCAN's failed it. HSE06's differences within a host missed by 0.14 eV, nearly their own mean size, its only three in oxides were about 0.4 eV too shallow, and no gate oxide or silicon nitride was checked."], "members": [{"member": "C_O", "note": "It lies on site 3 of O's 3 kinds (3 Ga at a mean 1.87 Å in the crystal). Its own record has further notes. In C_O(+5), C has left its site. In C_O(+4), C has left its site. It's outside the gap in r²SCAN. The search for starts, in HSE06 or r²SCAN, met a state well under its own lowest C_O(+5), at this charge or another, in which the host had rearranged further or another defect had formed. That state wasn't taken as a start.", "HSE06": 0.54, "DD-r²SCAN": 1.37, "HISS": 1.23, "r²SCAN": -0.3}, {"member": "P_O", "note": "It lies on site 2 of O's 3 kinds (4 Ga at a mean 2.01 Å in the crystal). +4 is never the stable charge. Its own record has further notes. In P_O(+5), P has left its site. In P_O(+4), P has left its site. The search for starts, in HSE06 or r²SCAN, met a state well under its own lowest P_O(+5), at this charge or another, in which the host had rearranged further or another defect had formed. That state wasn't taken as a start.", "HSE06": 2.86, "DD-r²SCAN": 3.5, "HISS": 3.5, "r²SCAN": 1.88}, {"member": "As_O", "note": "It lies on site 2 of O's 3 kinds (4 Ga at a mean 2.01 Å in the crystal). +4 is never the stable charge. Its own record has further notes. In As_O(+5), As has left its site. In As_O(+4), As has left its site.", "HSE06": 2.43, "DD-r²SCAN": 3.08, "HISS": 3.08, "r²SCAN": 1.48}, {"member": "Se_O", "note": "It lies on site 2 of O's 3 kinds (4 Ga at a mean 2.01 Å in the crystal). +5 is never the stable charge. Its own record has further notes. In Se_O(+5), Se has left its site. In Se_O(+4), Se has left its site. It's outside the gap in r²SCAN.", "HSE06": 0.56, "DD-r²SCAN": 1.2, "HISS": 1.06, "r²SCAN": -0.21}, {"member": "Te_O", "note": "It lies on site 1 of O's 3 kinds (3 Ga at a mean 1.91 Å in the crystal). +5 is never the stable charge. Its own record has further notes. In Te_O(+5), Te has left its site. In Te_O(+4), Te has left its site. The search for starts, in HSE06 or r²SCAN, met a state well under its own lowest Te_O(+5), at this charge or another, in which the host had rearranged further or another defect had formed. That state wasn't taken as a start.", "HSE06": 1.08, "DD-r²SCAN": 1.76, "HISS": 1.56, "r²SCAN": 0.3}], "agreement": {"margin": 0.03, "all methods": {"on_each_member's_sign": {"agree": 3, "disagree": 2}, "on_each_pair's_order": {"agree": 9, "disagree": 1}}, "DD-r²SCAN against HSE06": {"on_each_member's_sign": {"agree": 5, "disagree": 0}, "on_each_pair's_order": {"agree": 9, "disagree": 0, "too_close_to_tell": 1}, "mean_difference": 0.688, "mean_absolute_difference_as_percent_of_the_mean_size": 46.1, "mean_absolute_difference_in_changes_between_members_as_percent_of_their_mean_size": 6.5}, "HISS against HSE06": {"on_each_member's_sign": {"agree": 5, "disagree": 0}, "on_each_pair's_order": {"agree": 9, "disagree": 0, "too_close_to_tell": 1}, "mean_difference": 0.592, "mean_absolute_difference_as_percent_of_the_mean_size": 39.6, "mean_absolute_difference_in_changes_between_members_as_percent_of_their_mean_size": 8.8}, "r²SCAN against HSE06": {"on_each_member's_sign": {"agree": 3, "disagree": 2}, "on_each_pair's_order": {"agree": 9, "disagree": 0, "too_close_to_tell": 1}, "mean_difference": -0.864, "mean_absolute_difference_as_percent_of_the_mean_size": 57.8, "mean_absolute_difference_in_changes_between_members_as_percent_of_their_mean_size": 9.1}}}, {"quantity": "the mean of the two charges' relaxation energies, in eV", "methods_and_checks": ["DFT, in supercells of 120 to 224 sites, with the screened hybrid HSE06, r²SCAN with 1/ε∞ of exact exchange (DD-r²SCAN), the middle-range hybrid HISS and plain r²SCAN. Each has its own band edges and its own curves, along the line between the two charges' minima. A small v is a vacancy. These missed their lab check: 20 in HSE06, mostly in GaN, were too large by 0.17 eV on average (53% of their mean), as an offset and not a factor, though changes within a host were good to 28%."], "members": [{"member": "C_O", "note": "It lies on site 3 of O's 3 kinds (3 Ga at a mean 1.87 Å in the crystal). Its own record has further notes. In C_O(+5), C has left its site. In C_O(+4), C has left its site. r²SCAN's rests on an extended curve.", "HSE06": 1.8, "DD-r²SCAN": 1.94, "HISS": 2.04, "r²SCAN": 1.59}, {"member": "P_O", "note": "It lies on site 2 of O's 3 kinds (4 Ga at a mean 2.01 Å in the crystal). +4 is never the stable charge. Its own record has further notes. In P_O(+5), P has left its site. In P_O(+4), P has left its site. HSE06's, DD-r²SCAN's, HISS's and r²SCAN's rest on an extended curve.", "HSE06": 2.07, "r²SCAN": 1.85}, {"member": "As_O", "note": "It lies on site 2 of O's 3 kinds (4 Ga at a mean 2.01 Å in the crystal). +4 is never the stable charge. Its own record has further notes. In As_O(+5), As has left its site. In As_O(+4), As has left its site. HSE06's, DD-r²SCAN's, HISS's and r²SCAN's rest on an extended curve.", "HSE06": 1.84, "DD-r²SCAN": 1.99, "HISS": 2.09, "r²SCAN": 1.67}, {"member": "Se_O", "note": "It lies on site 2 of O's 3 kinds (4 Ga at a mean 2.01 Å in the crystal). +5 is never the stable charge. Its own record has further notes. In Se_O(+5), Se has left its site. In Se_O(+4), Se has left its site. r²SCAN's rests on an extended curve.", "HSE06": 1.34, "DD-r²SCAN": 1.42, "HISS": 1.45, "r²SCAN": 1.19}, {"member": "Te_O", "note": "It lies on site 1 of O's 3 kinds (3 Ga at a mean 1.91 Å in the crystal). +5 is never the stable charge. Its own record has further notes. In Te_O(+5), Te has left its site. In Te_O(+4), Te has left its site.", "HSE06": 1.26, "DD-r²SCAN": 1.39, "HISS": 1.5, "r²SCAN": 1.15}]}, {"quantity": "the classical barrier to capturing an electron, in eV, where the level is in the gap and the curves give one under 2.5", "methods_and_checks": ["DFT, in supercells of 120 to 224 sites, with the screened hybrid HSE06, r²SCAN with 1/ε∞ of exact exchange (DD-r²SCAN), the middle-range hybrid HISS and plain r²SCAN. Each has its own band edges and its own curves, along the line between the two charges' minima. A small v is a vacancy. These missed their lab check: half of 16 in HSE06 were 0.12 to 2.3 eV where the measured activation energy is under 0.09, so a high one doesn't show that the real capture is slow."], "members": [{"member": "C_O", "note": "It lies on site 3 of O's 3 kinds (3 Ga at a mean 1.87 Å in the crystal). Its own record has further notes. In C_O(+5), C has left its site. In C_O(+4), C has left its site."}, {"member": "P_O", "note": "It lies on site 2 of O's 3 kinds (4 Ga at a mean 2.01 Å in the crystal). +4 is never the stable charge. Its own record has further notes. In P_O(+5), P has left its site. In P_O(+4), P has left its site. HSE06's, DD-r²SCAN's, HISS's and r²SCAN's rest on an extended curve.", "HSE06": 0.06, "DD-r²SCAN": 0.0, "HISS": 0.0, "r²SCAN": 0.06}, {"member": "As_O", "note": "It lies on site 2 of O's 3 kinds (4 Ga at a mean 2.01 Å in the crystal). +4 is never the stable charge. Its own record has further notes. In As_O(+5), As has left its site. In As_O(+4), As has left its site. HSE06's, DD-r²SCAN's, HISS's and r²SCAN's rest on an extended curve.", "HSE06": 0.0, "DD-r²SCAN": 0.09, "HISS": 0.02, "r²SCAN": 0.0}, {"member": "Se_O", "note": "It lies on site 2 of O's 3 kinds (4 Ga at a mean 2.01 Å in the crystal). +5 is never the stable charge. Its own record has further notes. In Se_O(+5), Se has left its site. In Se_O(+4), Se has left its site. HSE06's, DD-r²SCAN's and HISS's rest on an extended curve."}, {"member": "Te_O", "note": "It lies on site 1 of O's 3 kinds (3 Ga at a mean 1.91 Å in the crystal). +5 is never the stable charge. Its own record has further notes. In Te_O(+5), Te has left its site. In Te_O(+4), Te has left its site. HSE06's, DD-r²SCAN's and r²SCAN's rest on an extended curve."}]}, {"quantity": "the classical barrier to capturing a hole, in eV, where the level is in the gap and the curves give one under 2.5", "methods_and_checks": ["DFT, in supercells of 120 to 224 sites, with the screened hybrid HSE06, r²SCAN with 1/ε∞ of exact exchange (DD-r²SCAN), the middle-range hybrid HISS and plain r²SCAN. Each has its own band edges and its own curves, along the line between the two charges' minima. A small v is a vacancy. These missed their lab check: half of 16 in HSE06 were 0.12 to 2.3 eV where the measured activation energy is under 0.09, so a high one doesn't show that the real capture is slow."], "members": [{"member": "C_O", "note": "It lies on site 3 of O's 3 kinds (3 Ga at a mean 1.87 Å in the crystal). Its own record has further notes. In C_O(+5), C has left its site. In C_O(+4), C has left its site.", "DD-r²SCAN": 0.01, "HISS": 0.03}, {"member": "P_O", "note": "It lies on site 2 of O's 3 kinds (4 Ga at a mean 2.01 Å in the crystal). +4 is never the stable charge. Its own record has further notes. In P_O(+5), P has left its site. In P_O(+4), P has left its site.", "HSE06": 0.07, "r²SCAN": 0.01}, {"member": "As_O", "note": "It lies on site 2 of O's 3 kinds (4 Ga at a mean 2.01 Å in the crystal). +4 is never the stable charge. Its own record has further notes. In As_O(+5), As has left its site. In As_O(+4), As has left its site.", "HSE06": 0.04, "r²SCAN": 0.02}, {"member": "Se_O", "note": "It lies on site 2 of O's 3 kinds (4 Ga at a mean 2.01 Å in the crystal). +5 is never the stable charge. Its own record has further notes. In Se_O(+5), Se has left its site. In Se_O(+4), Se has left its site.", "DD-r²SCAN": 0.0, "HISS": 0.02}, {"member": "Te_O", "note": "It lies on site 1 of O's 3 kinds (3 Ga at a mean 1.91 Å in the crystal). +5 is never the stable charge. Its own record has further notes. In Te_O(+5), Te has left its site. In Te_O(+4), Te has left its site.", "HSE06": 0.0, "DD-r²SCAN": 0.03, "HISS": 0.0}]}]}